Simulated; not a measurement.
{"capacitor": "A film of wurtzite Al₀.₆₇Sc₀.₃₃N (0001), 8 cation planes thick, at the polar bulk's lattice, between Hf-ended HfN(111) electrodes", "model": "It's a periodic stack at 0 K, which starts as one domain with abrupt, coherent interfaces, though the search may move their outermost anions. One slab of the electrode joins the film's top to the next image's bottom, which shorts the capacitor. The cell's area is 27.6 Å², each plane has 3 of the film's cations, and the electrodes are strained onto it. The alloy is one ordered arrangement, with the same composition in every layer, and its rarer cations in zigzag chains of neighbours across the film, so its gap can differ from a random alloy's. Unless a change is named, the film starts stoichiometric, in whole bilayers. Polarisation is counted from the flat, layered form's, so it points to the metal-polar face.", "method": "Plane-wave PAW DFT in VASP 6.6.1 at 520 eV, with 6 irreducible k-points, Gaussian smearing of 0.15 eV and no spin. For each face the learned potential PET-MAD proposed structures, from a basin-hopping search of the registry and the outermost atoms' places, at one orientation of the electrode. Where it found several low ones, they were ranked by three DFT steps each, in a film of 6 cation planes whose middle was held as in the bulk. The whole stack's atoms and its third cell vector were then relaxed in r²SCAN+rVV10, with PET-MAD proposing the steps. Every other method is a single point on that structure. A barrier is the distance from the Fermi level to the film's band edge, extrapolated to its outermost cations along the straight line of the electrostatic potential at its middle's atoms, whose slope is the field. In a polar (001) fluorite that line is fitted with a tail from each face, which falls to 31% a plane, so its field is the one that the middle would have without the faces' distortions. r²SCAN+rVV10's edges are those of a crystal that repeats the film's middle, on a Γ-centred mesh and without spin–orbit coupling. Each other method's edges are those, moved by its difference from r²SCAN+rVV10 in the bulk. r²SCAN+rVV10, PBEsol, LDA and RPBE, whose gaps are too small, are each self-consistent in the whole stack, as is TASK, whose gap is wider. The values with HSE06's edges keep r²SCAN+rVV10's potential and Fermi level in the stack. The polarisation is the Berry phase of the crystal that repeats the middle, and the displacement field adds the electrons' response to the film's field, by PBEsol's optical permittivity. A layer's offset is null where it lacks a fifth or more of the bulk's anions. A contact is a pair within 1.2 times the sum of its covalent radii, and isn't a bond where anions lie between two metals.", "known_errors": "These ideal interfaces miss our marks against measured ones, which are rough, oxidised and full of defects. Our 52 barriers with HSE06's edges are a mean of 0.6 eV (28%) off, counting three that we couldn't calculate as wholly wrong, and their changes between electrodes 0.47 eV (94%), with 71% of signs right. In GaN the Fermi level always came out too near the valence band, by up to 1.2 eV. In our own tests, HSE06 in the whole stack differed from its edges alone by a mean of 0.15 eV, and by up to 0.7 (25%). An electrode twice as thick moved two stacks' barriers by up to 0.07 eV (3%), and Quantum ESPRESSO matched VASP's PBEsol barriers to a mean of 0.01 eV (under 1%). The barriers' changes on switching also miss our mark. Eight are a mean of 0.7 eV (130%) from measured ones, which is worse than guessing no change. SrRuO₃'s screening length on BaTiO₃ is 2.1 and 3.4 times two measured ones. An electrode twice as thick moved two stacks' changes by 0.05 eV (14 and 10%). Faces of nearly the same energy can have very different barriers, and the search can miss a lower one. Between HfO₂, Hf₀.₅Zr₀.₅O₂ and ZrO₂ on one electrode, beyond the usual shift between those films, 30% of the barriers differed by over 0.25 eV (14% of their mean), and the worst by 2.5 eV, which can reverse the change on switching. So such a difference may come from the face that was found, and not from the film or electrode.", "numerical_checks": "The relaxation took 5 DFT points, and left a largest force of 0.014 eV/Å. A single point with spin ended with no moment over 0.05 µB. A finer k-mesh moves PBEsol's barriers by up to 0.020 eV (0.7% of its gap), and the voltage across the film from -0.404 to -0.403 V (by 0%).", "doubts": ["Some of these results are doubtful; see the notes after them."], "the_film's_bulk": {"lattice": "stress-free", "atoms_in_its_cell": 12, "that_cell's_r²SCAN+rVV10_edges_A": [5.636, 5.657, 4.96], "angles_deg": [90.0, 90.0, 119.9], "gaps_eV": {"r²SCAN+rVV10": 3.28, "PBEsol": 2.8, "LDA": 2.75, "RPBE": 2.94, "TASK": 3.93, "HSE06": 4.2}, "the_polar_phase's_r²SCAN+rVV10_polarisation_across_the_film_uC_per_cm2": 106.3, "its_PBEsol_optical_permittivity": 5.7}, "the_electrodes": {"crystal": "rock-salt HfN", "face": "Hf-ended HfN(111)", "r²SCAN+rVV10_bulk_a_b_c_A": [4.513, 4.513, 4.513], "principal_strains_to_fit_the_film_percent": [2.5, 2.0], "atomic_planes": 7, "atoms_in_its_first_plane": {"Hf": 3}}, "on_switching": {"about": "The downward state is the upward one inverted. Each polarity has its own lowest interfaces, so these include any change in their bonding or registry, which a real electrode may not follow. The effective screening length is ε₀ times the barrier's change over the displacement field's, and is negative where that bonding outweighs the imperfect screening.", "either_electrode": {"electron_barrier_with_the_polarisation_pointing_away_less_towards_it_eV": {"r²SCAN+rVV10": 0.46, "PBEsol": 0.4, "LDA": 0.4, "RPBE": 0.42, "TASK": 0.46, "the_methods_agree_in_sign": "yes", "PBEsol_on_a_finer_k-mesh": 0.4}, "r²SCAN+rVV10_effective_screening_length_A": 0.02}}, "polarised_upwards": {"outcome": "It stays polar, with 97% of the bulk's polarisation across its middle.", "between_the_outermost_cation_planes_A": 17.26, "barriers_at_the_bottom_and_top_eV": {"HSE06's edges on r²SCAN+rVV10's line-up": {"for_electrons": [1.03, 0.57], "for_holes": [3.06, 3.52]}, "r²SCAN+rVV10": {"for_electrons": [0.69, 0.24], "for_holes": [2.49, 2.95]}, "PBEsol": {"for_electrons": [0.51, 0.11], "for_holes": [2.18, 2.59]}, "LDA": {"for_electrons": [0.48, 0.08], "for_holes": [2.17, 2.57]}, "RPBE": {"for_electrons": [0.59, 0.17], "for_holes": [2.25, 2.66]}, "TASK": {"for_electrons": [0.95, 0.49], "for_holes": [2.87, 3.33]}, "PBEsol_on_a_finer_k-mesh": {"for_electrons": [0.49, 0.09], "for_holes": [2.2, 2.61]}}, "upward_field_in_the_film_MV_per_cm": {"r²SCAN+rVV10": -2.7, "PBEsol": -2.3, "LDA": -2.3, "RPBE": -2.4, "TASK": -2.7}, "r²SCAN+rVV10_in_the_middle": {"upward_polarisation_of_its_structure_at_no_field_uC_per_cm2": 103.6, "upward_displacement_field_uC_per_cm2": 102.3, "strain_across_the_film_percent": -0.2}, "r²SCAN+rVV10_cation_planes_from_the_bottom": {"height_A": [0.0, 2.49, 4.95, 7.42, 9.9, 12.38, 14.84, 17.26], "cations'_offset_above_their_layer's_anions_A": [0.5, 0.49, 0.49, 0.49, 0.49, 0.49, 0.48, 0.45], "that_offset_in_the_bulk_A": [0.5, 0.5, 0.5, 0.5, 0.5, 0.5, 0.5, 0.5], "states_at_the_Fermi_level_per_eV_and_cation": [0.061, 0.0079, 0.0013, 0.00026, 0.00029, 0.0013, 0.0054, 0.018], "cations'_mean_Bader_charge_e": [2.19, 2.22, 2.23, 2.23, 2.23, 2.23, 2.22, 1.49]}, "r²SCAN+rVV10_interfaces": {"bottom": {"outermost_cations_to_the_electrode's_first_plane_A": 2.61, "that_plane's_buckling_A": 0.06, "outermost_non-metals'_heights_beyond_those_cations_A": {"N": [0.39, 0.55, 0.55]}, "contacts_from_the_film_to_the_electrode": [{"pair": "N–Hf", "per_nm2": 10.9, "shortest_and_mean_A": [2.08, 2.12]}, {"pair": "Sc–Hf", "per_nm2": 10.9, "shortest_and_mean_A": [3.18, 3.19]}, {"pair": "Al–Hf", "per_nm2": 21.7, "shortest_and_mean_A": [3.21, 3.23]}], "Bader_charge_of_the_electrode's_nearer_half_e_per_nm2": 4.17, "outermost_non-metals'_mean_Bader_charges_e": {"N": -2.14}, "search": "PET-MAD relaxed 192 structures, and DFT tried 2. In J/m² over the chosen one they had 0.00, 0.30 in r²SCAN+rVV10, roughly, and 0.00, 0.23 on PET-MAD."}, "top": {"outermost_cations_to_the_electrode's_first_plane_A": 2.33, "that_plane's_buckling_A": 0.03, "outermost_non-metals'_heights_beyond_those_cations_A": {"N": [-0.46, -0.46, -0.42]}, "contacts_from_the_film_to_the_electrode": [{"pair": "N–Hf", "per_nm2": 10.9, "shortest_and_mean_A": [2.74, 2.78]}, {"pair": "Al–Hf", "per_nm2": 21.7, "shortest_and_mean_A": [2.91, 2.92]}, {"pair": "Sc–Hf", "per_nm2": 10.9, "shortest_and_mean_A": [3.16, 3.16]}], "Bader_charge_of_the_electrode's_nearer_half_e_per_nm2": 3.64, "outermost_non-metals'_mean_Bader_charges_e": {"N": -2.24}, "search": "Of 192 structures relaxed on PET-MAD, no other was distinct and low enough to try in DFT."}}, "r²SCAN+rVV10_structure": {"formula": "N33Sc8Al16Hf12", "cell_A": [[5.636, 0.0, 0.0], [-2.818, 4.905, 0.0], [-1.895, -0.008, 29.898]], "atoms_x_y_z_A": "Hf 0.02 0.00 -5.15; Hf 2.84 1.63 -5.13; Hf 0.01 3.27 -5.13; N 0.96 4.90 -3.97; N -1.87 3.29 -3.95; N 0.95 1.61 -3.95; Hf -0.92 1.61 -2.63; Hf 1.90 3.29 -2.63; Hf 1.88 0.00 -2.57; N 4.61 1.78 -0.55; N 1.79 3.12 -0.55; N 2.03 0.00 -0.39; Sc 5.58 0.00 -0.02; Al 0.01 3.24 0.01; Al 2.83 1.67 0.01; N 0.09 3.13 1.90; N 2.91 1.78 1.90; N 5.50 0.00 2.18; Sc 1.96 0.00 2.43; Al -0.96 1.69 2.51; Al 1.86 3.22 2.51; N 4.59 1.80 4.39; N 1.78 3.11 4.39; N 2.03 0.00 4.61; Sc 5.56 0.00 4.86; Al 0.01 3.22 5.00; Al 2.83 1.69 5.00; N 0.08 3.12 6.88; N 2.90 1.79 6.88; N 2.66 4.91 7.05; Sc 1.93 0.00 7.34; Al -0.96 1.68 7.46; Al 1.86 3.23 7.46; N 4.61 1.78 9.35; N 1.79 3.13 9.35; N -0.80 4.90 9.53; Sc 2.75 4.90 9.85; Al 0.01 3.23 9.93; Al 2.82 1.68 9.93; N 0.08 3.13 11.81; N 2.90 1.78 11.81; N 5.49 0.00 12.05; Sc 1.95 0.00 12.34; Al -0.96 1.69 12.40; Al 1.86 3.21 12.40; N 4.59 1.81 14.28; N 1.77 3.10 14.28; N 2.03 0.00 14.54; Sc 5.53 0.00 14.73; Al 0.02 3.20 14.90; Al 2.84 1.70 14.90; N 0.10 3.10 16.80; N 2.92 1.81 16.80; N 5.46 0.00 16.84; Sc 1.91 0.00 17.06; Al -0.93 1.64 17.36; Al 1.88 3.27 17.36; Hf 5.63 0.00 19.57; Hf 2.82 1.64 19.60; Hf 0.00 3.27 19.60; N 3.76 3.27 20.90; N 0.94 1.64 20.90; N 0.95 4.90 20.91; Hf 1.87 0.00 22.10; Hf -0.94 1.64 22.11; Hf 1.88 3.27 22.11; N -2.80 4.90 23.42; N -0.01 3.26 23.42; N 2.81 1.64 23.42"}}, "notes_on_the_results": {"doubts": ["In this stack, in r²SCAN+rVV10 a band edge at a face is within 0.3 eV of the Fermi level or past it, so carriers may spill into the film and screen it more than they would with the true gap."]}, "run_times": ["r²SCAN+rVV10 relaxation of the film's bulk crystal in VASP (12 atoms): 1,844 s on 32 vCPUs (AMD EPYC).", "r²SCAN+rVV10, PBEsol, LDA, RPBE, TASK band edges of the film's bulk crystal in VASP (12 atoms): 82 s on 32 vCPUs (Intel Xeon).", "HSE06 band edges of the film's bulk crystal in VASP (12 atoms): 927 s on 32 vCPUs (AMD EPYC).", "r²SCAN+rVV10 Berry phases and PBEsol optical permittivity of the film's bulk crystal in VASP (12 atoms): 672 s on 32 vCPUs (AMD EPYC).", "r²SCAN+rVV10 relaxation of an electrode's bulk crystal in VASP (8 atoms): 1,082 s on 16 vCPUs (AMD EPYC).", "search for an interface's structure with the learned potential PET-MAD, 2 runs (45 atoms): 136 to 153 s each on 32 vCPUs (Intel Xeon).", "first relaxation of a capacitor with the learned potential PET-MAD, 3 runs (57 to 69 atoms): 11 to 12 s each on 8 vCPUs (AMD EPYC, Intel Xeon).", "r²SCAN+rVV10 relaxation of a capacitor in VASP, with steps from PET-MAD, 3 runs (57 to 69 atoms): 803 to 892 s each on 32 vCPUs (AMD EPYC, Intel Xeon).", "r²SCAN+rVV10 single point of a capacitor in VASP, with Bader charges by critic2 (69 atoms): 519 s on 32 vCPUs (Intel Xeon).", "PBEsol, LDA, RPBE single points of a capacitor in VASP (69 atoms): 425 s on 32 vCPUs (AMD EPYC).", "PBEsol single point of a capacitor in VASP (69 atoms): 389 s on 32 vCPUs (AMD EPYC).", "r²SCAN+rVV10 single point of a capacitor with spin in VASP (69 atoms): 784 s on 32 vCPUs (AMD EPYC).", "TASK single point of a capacitor in VASP (69 atoms): 331 s on 32 vCPUs (Intel Xeon).", "r²SCAN+rVV10 band edges and Berry phase of a crystal that repeats the film's middle in VASP (12 atoms): 87 s on 32 vCPUs (AMD EPYC)."]}